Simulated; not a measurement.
{"formula": "RhPSe", "space_group": "P2_13", "property": "point defect", "of": {"defect": "S on Se's site"}, "method": {"name": "r²SCAN supercell at one k-point, searched from several starting structures in PBEsol, corrected for its size, and set against HSE06's band edges", "program": "VASP 6.6.1, with our DFT code for the band edges and the permittivity, and pydefect 0.10.1 for the correction", "known_error": "This sort of defect wasn't checked systematically, but donors' levels deeper than 0.1 eV were 0.4 eV from measured ones on average, and anion vacancies' 0.6 eV; formation energies were 0.5 eV off for Schottky and Frenkel pairs, nearly all in halides, and a like calculation of neutral oxygen vacancies was 0.8 eV off."}, "notes": ["An electron that might trap itself beside it wasn't sought. Only the nearest neighbours are listed, so longer bonds may be left out.", "The remaining notes are on the crystal's structure and ground state.", "A real form can lie above another if it is made at high pressure or temperature. DFT can also misrank two forms, as r²SCAN puts rutile above anatase, and hcp Co above bcc.", "The gap in r²SCAN is typically 20 to 30% too narrow, by our tests."], "values": {"host_band_gap_eV": 1.85, "stable_charges": [0], "transition_levels": [], "formation_energy_with_fermi_level_at_valence_band_top_eV": {"0": 0.23}, "formation_energy_with_fermi_level_in_mid_gap_eV": 0.23, "growth_for_these_energies": {"favours_the_defect": "most", "chemical_potentials_from_elements_at_0_K_eV": {"S": -0.4, "Se": 0.0}, "in_equilibrium_with": ["solid RhPS from Alexandria"]}}, "structure": {"cell": {"a": 5.826}, "sites": [["Rh", "4a", 0.0138, 0.0138, 0.0138], ["P", "4a", 0.6135, 0.6135, 0.6135], ["Se", "4a", 0.3847, 0.3847, 0.3847]], "relaxed_in": "r²SCAN", "starting_structure": "a calculated one from the Materials Project"}, "ground_state": {"method": "r²SCAN", "program": "our DFT code", "energy_above_hull_meV_per_atom": 20, "magnetic_order": "none"}, "notes_on_the_results": {"notes": ["Charges from +2 to −2 were calculated, in a supercell of 48 atoms whose images lie 10.1 Å apart. There, at one mean-value k-point, away from Γ, VASP relaxed 15 defect structures with PBEsol, and then, with r²SCAN, the best at each charge that the defect held. A relaxation stops, often at its first step in the second functional, once it is predicted to gain under 4 meV more in the first or 8 meV in the second, and that gain is counted. One that runs out of steps may have up to 50 meV left. The size correction (after Kumagai and Oba) uses a static permittivity of 20.", "Aligned by the mean electrostatic potential, HSE06's valence-band top lies 0.29 eV below r²SCAN's, and its conduction-band bottom 0.18 eV above r²SCAN's, whose gap is 1.38 eV with the supercell's settings. Unless it is said below, a deep level stays put while those edges move, so its depth changes by that edge's shift.", "The defect is neutral at every Fermi level, with no level in the gap.", "At a charge of 0, it has 1 P at 2.20 Å and 3 Rh at 2.47 Å, where Se had 1 P at 2.31 Å and 3 Rh at 2.51 Å.", "The remaining notes are on the crystal's structure and ground state.", "The crystal lies 20 meV per atom above another structure of this formula, one from Alexandria in space group Pca2_1."]}, "run_times": {"this_property": ["Our DFT code, r²SCAN single point (12 atoms, 54 k-points): 7 s on 4 vCPUs (AMD EPYC).", "Our DFT code, HSE06 single point with band energies (12 atoms, 5×5×5 k-mesh, bands at 3 k-points): 1.7 min on 16 vCPUs (AMD EPYC).", "Our DFT code, r²SCAN single point with band energies (12 atoms, 5×5×5 k-mesh, bands at 4 k-points): 11 s on 4 vCPUs (AMD EPYC).", "Our DFT code, r²SCAN DFPT Γ-point phonons, permittivity and Born charges with their ground state (12 atoms, 5×5×5 k-mesh, further k-points of its own for the field's response): 39 s on 16 vCPUs (AMD EPYC).", "pydefect, finite-size charge corrections, 12 runs: 2 s each on 4 vCPUs (AMD EPYC), summing to 24 s.", "Its runs, timed or not, include those on the perfect crystal, and any on an element, but not those behind its hull of competing phases."]}}